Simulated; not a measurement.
{"formula": "Dy3CoGaS7", "space_group": "P6_3", "property": "a calculation that gave no result", "of": {"calculation": "the dielectric response"}, "method": {"name": "the dielectric response, for the crystal as relaxed in r²SCAN", "program": "our DFT code"}, "notes": ["Perturbation theory here doesn't take r²SCAN with spin. So this calculation moves atoms for the vibrations and the Born charges, and takes the electronic permittivity from HSE06, or failing that from PBEsol. It also repeats the whole in PBEsol, for comparison.", "The remaining notes are on the crystal's structure and ground state.", "Dy is calculated as trivalent, with its 4f electrons held in the core, so their moment and levels are left out. Its PAW file is pslibrary's, regenerated with an added f projector that was set by agreement with VASP.", "r²SCAN can choose the wrong magnetic order, or give one to a crystal that really has none."], "caution": "The crystal's structure or ground state is in some doubt; see the notes after the results.", "structure": {"cell": {"a": 9.579, "c": 6.138}, "sites": [["Dy", "6c", 0.1559, 0.377, 0], ["Co", "2a", 0, 0, 0.173], ["Ga", "2b", "1/3", "2/3", 0.5735], ["S", "2b", "1/3", "2/3", 0.2082], ["S", "6c", 0.0881, 0.5674, 0.7312], ["S", "6c", 0.1028, 0.2358, 0.4081]], "relaxed_in": "r²SCAN", "starting_structure": "a calculated one from the Materials Project"}, "ground_state": {"method": "r²SCAN", "program": "our DFT code", "energy_above_hull_meV_per_atom": 26, "magnetic_order_without_4f_moments": "antiferromagnetic", "kind_of_order_is_decided_in_this_method": false}, "notes_on_the_results": {"notes": ["It was stopped before it finished.", "The remaining notes are on the crystal's structure and ground state.", "In its magnetic order, a distortion shifts atoms by up to 0.02 Å, which is averaged out in the structure that is given.", "Without a U, the gap in r²SCAN of a compound with moments on an open d shell can be several times too narrow."]}, "run_times": {"this_calculation": ["Our DFT code, r²SCAN finite-difference Γ-point phonons with their ground state, unfinished (48 atoms, 40 k-points, spin-polarised): 8.4 h on 16 vCPUs (Intel Xeon)."]}}